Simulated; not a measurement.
{"formula": "InGe2NbO8", "space_group": "I-4m2", "property": "relaxed structure and formation energy", "method": {"name": "r²SCAN", "program": "dft", "known_error": "On oxides and halides in our tests, it missed measured formation enthalpies by 0.07 eV per atom and volumes by 1% on average. Its competing phases and elements may have used any of our builds. Put on one zero, their energies agreed within 0.13 meV per atom in nine of ten, but about one magnetic run in fifty ended in another state."}, "notes": ["A learned potential took the relaxation's first steps, and DFT finished it. No distortion of lower symmetry was looked for, except any that an order of spins or orbitals brings, so the crystal may be unstable against one.", "The hull is built from a list of measured and predicted phases of these elements, in the same method. Most of those were relaxed by a learned potential and then loosely by DFT, which in a few left the potential's cell as it was.", "In our tests the cohesive energies of 22 transition metals missed by 0.4 eV per atom on average, and a compound carries its elements' errors in proportion.", "A label such as Ge1 counts that element's sites, in the structure's order.", "Our list of phases has no other structure of this formula, so none was compared.", "In a wide-gap oxide of Ti, V, Nb, Ta, Mo or W, the gap in r²SCAN is typically 0 to 15% below the measured edge of absorption, by our tests."], "values": {"formation_energy_eV_per_atom": -2.067, "energy_above_hull_meV_per_atom": 97, "cohesive_energy_eV_per_atom": 5.34, "band_gap_eV": 3.59, "gap_is_direct": false, "least_direct_gap_eV": 3.62, "density_g_per_cm3": 5.82, "volume_Å3_per_atom": 11.43, "magnetic_order": "none", "dimensions_of_bonding": 3, "is_polar": false, "nearest_neighbours_Å": {"Ge–O": 1.75, "Nb–O": 2.04, "In–O": 2.13}, "neighbours": {"In": "8 O (4 at 2.13 and 4 at 2.38 Å)", "Ge1": "4 O at 1.75 Å [GeO₄ tetrahedron, angles 98 to 116°]", "Ge2": "4 O at 1.75 Å [GeO₄, with angles of 87 and 122°]", "Nb": "8 O (4 at 2.04 and 4 at 2.22 Å)", "O1": "1 Ge at 1.75 Å, 1 Nb at 2.04 Å (Ge–O–Nb 151°) and 1 In at 2.38 Å", "O2": "1 Ge at 1.75 Å, 1 In at 2.13 Å and 1 Nb at 2.22 Å"}, "shortest_distances_of_other_pairs_Å": {"In–Ge": 3.13, "Ge–Nb": 3.13, "In–Nb": 3.66, "Ge–Ge": 3.66}, "lowest_mixture_of_other_formulas": [{"formula": "GeO2", "space_group": "P4_2/mnm", "share_of_atoms": 0.5, "formation_energy_eV_per_atom": -1.818, "structure_is_from": "the Materials Project"}, {"formula": "InNbO4", "space_group": "P2/c", "share_of_atoms": 0.5, "formation_energy_eV_per_atom": -2.51, "structure_is_from": "the Materials Project"}], "energy_above_that_mixture_meV_per_atom": 97}, "structure": {"cell": {"a": 6.615, "c": 6.268}, "sites": [["In", "2a", 0, 0, 0], ["Ge", "2b", 0, 0, 0.5], ["Ge", "2c", 0, 0.5, 0.25], ["Nb", "2d", 0, 0.5, 0.75], ["O", "8i", 0.1987, 0, 0.3167], ["O", "8i", 0.3187, 0, 0.9527]], "relaxed_in": "r²SCAN", "before_relaxation": {"source": "a calculated one from the Alexandria database", "space_group": "I-4m2", "cell": {"a": 6.711, "c": 6.333}, "sites": [["In", "2a", 0, 0, 0], ["Ge", "2b", 0, 0, 0.5], ["Ge", "2c", 0, 0.5, 0.25], ["Nb", "2d", 0, 0.5, 0.75], ["O", "8i", 0.1972, 0, 0.315], ["O", "8i", 0.3197, 0, 0.9539]]}}, "notes_on_the_results": {"notes": ["Through its 8 O, In shares edges with 2 Ge and 4 Nb, and corners with 4 Ge. Through its 4 O, Ge1 shares edges with 2 In, and corners with 4 Nb. Through its 4 O, Ge2 shares edges with 2 Nb, and corners with 4 In. Through its 8 O, Nb shares edges with 4 In and 2 Ge, and corners with 4 Ge.", "The formation energy is relative to tetragonal In, diamond Ge, bcc Nb and O₂ molecules.", "No moments survive from a start with parallel spins.", "The band gap is indirect, from a point near k = (0, 0, 0.2) to the zone-boundary point k = (0.5, 0.5, 0). The least direct gap lies at the zone-boundary point k = (0.5, 0.5, 0). Here k is in the reciprocal axes of the conventional cell."]}, "run_times": {"relaxation_and_ground_state": ["The learned potential PET-MAD, first guess at the structure, which DFT may not use (12 atoms): 15 s on 4 vCPUs (AMD EPYC).", "r²SCAN single point, 2 runs (12 atoms): 11 s (4×4×4 k-mesh, spin-polarised) and 24 s (256 k-points) on 4 vCPUs.", "r²SCAN relaxation (12 atoms, 4×4×4 k-mesh, 6 steps): 13 s on 4 vCPUs (AMD EPYC).", "r²SCAN single point with band energies, 2 runs (12 atoms, 4×4×4 k-mesh): 10 s (bands at 30 k-points) and 12 s (bands at 59 k-points) on 4 vCPUs (AMD EPYC).", "Together these used 5.7 vCPU-minutes."]}}